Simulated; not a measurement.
{"formula": "Rb2Co3Se4", "space_group": "Fmmm", "property": "effective masses", "method": {"name": "r²SCAN+rVV10 without spin–orbit coupling or phonons, as the bare bands' conductivity masses, averaged over each edge's carriers at 300 K", "program": "The DFT code and BoltzTraP2 26.3.1", "known_error": "We have no test on magnets or on bands as narrow as its holes', whose masses depend strongly on the functional, and whose real carriers often hop as small polarons."}, "notes": ["A carrier's mass is the harmonic mean over directions.", "The distance to the next band is the least at one k-point, among the states within 0.1 eV of the edge.", "The moments are held in their order, which a real crystal may have lost at 300 K. Another order, even of nearly the same energy, can halve or double a heavy mass.", "Values are capped at 50 mₑ. A heavier mass is only rough, and the interpolation's noise can make it far too light.", "The remaining notes are on the crystal's structure and ground state.", "Without a U, the gap in r²SCAN+rVV10 of a compound with moments on an open d shell can be several times too narrow.", "r²SCAN+rVV10 can choose the wrong magnetic order, or give one to a crystal that really has none."], "caution": "Some of these results are doubtful; see the notes after them.", "structure": {"cell": {"a": 5.959, "b": 10.229, "c": 13.994}, "sites": [["Rb", "8i", 0, 0, 0.3432], ["Co", "4a", 0, 0, 0], ["Co", "8e", 0.25, 0.25, 0], ["Se", "16m", 0, 0.1669, 0.112]], "relaxed_in": "r²SCAN+rVV10", "starting_structure": "a calculated one from the Alexandria database"}, "values": {"electron_mass_mₑ": 1.8, "electron_masses_by_direction_mₑ": {"along a": 0.85, "along b": 2.2, "along c": 14}, "electron_density_of_states_mass_mₑ": 3.3, "effective_density_of_conduction_states_at_300_K_per_cm3": 1.5e+20, "distance_to_the_next_conduction_band_of_its_spin_eV": 0.18, "hole_mass_mₑ": 7.1, "hole_masses_by_direction_mₑ": {"along b": 4.1, "along a": 5.6, "along c": "over 50"}, "hole_density_of_states_mass_mₑ": 10, "effective_density_of_valence_states_at_300_K_per_cm3": 8.2e+20, "distance_to_the_next_valence_band_of_its_spin_eV": 0.0}, "ground_state": {"method": "r²SCAN+rVV10", "program": "dft", "energy_above_hull_meV_per_atom": 67, "magnetic_order": "antiferromagnetic", "kind_of_order_is_decided_in_this_method": false}, "notes_on_the_results": {"notes": ["Holes: 4.13 mₑ along b, 5.59 along a and 740 along c, with a harmonic mean of 7.10. Their density-of-states mass, with all bands and valleys, is 10.2 mₑ. At the edge's own wavevector, the next band of its spin lies 0.04 eV lower. Among the states within 0.1 eV of the edge, that vertical distance falls to zero.", "The gap of these bands, 1.10 eV, is well under HSE06's, 2.01, but HSE06 can overstate the gaps of such compounds, so either may be the nearer.", "The magnetic cell is twice as large as the crystal's primitive cell. That folds the bands, so the next band can be the same one, brought from another wavevector.", "The remaining notes are on the crystal's structure and ground state.", "The crystal lies 67 meV per atom above another structure of this formula, one built by analogy with a form of Rb₂Mn₃Se₄, in space group Ibam.", "The magnetic order is undecided, since the lowest states are too close to rank with confidence.", "The gap depends on the order: in r²SCAN+rVV10 and on the same k-points, another state, with a net moment of 3.0 μB per formula unit, has a gap that is 0.15 eV narrower."]}, "run_times": {"this_property": ["r²SCAN+rVV10 single point with band energies, 6 runs (18 atoms, 96 k-points, spin-polarised): from 18 s (bands at 2 k-points) to 3.8 min (bands at 320 k-points) on 16 vCPUs, summing to 11 min.", "BoltzTraP2, band interpolation and Boltzmann transport (18 atoms, 26 bands, 473 irreducible k-points): 8 s on 4 vCPUs (Intel Xeon).", "Together these used 3.0 vCPU-hours."]}}